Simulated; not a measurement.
{"formula": "TlCaBrCl2", "space_group": "Cmcm", "property": "refractive index and optical absorption", "method": {"name": "r²SCAN with spin–orbit coupling, by independent particles, with the shift that would give HSE06's gap without the coupling, and without excitons, local fields or phonons", "program": "dft", "known_error": "In our tests it missed 15 measured gaps of compounds of Tl, Pb or Bi by 0.4 eV on average, mostly too low, and eight refractive indices were 4% too high."}, "notes": ["Each transition is smeared by 0.1 eV, which limits how well an onset is placed.", "In our tests on five halides of Tl or Pb, HSE06's gap with the coupling was 0.4 to 1.0 eV narrower than the measured one.", "The remaining notes are on the crystal's structure and ground state.", "Without spin–orbit coupling, the gap in r²SCAN+rVV10 of a halide of Tl or Pb is typically about 10% too narrow.", "With spin–orbit coupling a gap in r²SCAN+rVV10 is usually too narrow, so it needn't be nearer the real one than the gap without."], "structure": {"cell": {"a": 4.049, "b": 13.002, "c": 10.94}, "sites": [["Tl", "4c", 0, 0.243, 0.25], ["Ca", "4a", 0, 0, 0], ["Br", "4c", 0, 0.9373, 0.25], ["Cl", "8f", 0, 0.3635, 0.5431]], "relaxed_in": "r²SCAN+rVV10", "starting_structure": "a calculated one, made by putting other elements into a structure from the Materials Project or the Crystallography Open Database and relaxing it with the learned potential PET-OMat"}, "values": {"refractive_index_at_long_wavelengths": 1.93, "electronic_permittivity": 3.73, "refractive_index_at_589_nm": 1.99, "refractive_index_at_589_nm_by_polarisation": {"along a": 1.98, "along b": 2.02, "along c": 1.96}, "birefringence_at_long_wavelengths": 0.043, "birefringence_at_589_nm": 0.055, "abbe_number": 24, "onset_of_direct_absorption_at_1_per_μm_eV": 4.49, "onset_above_band_gap_eV": 0.12, "onset_of_direct_absorption_at_10_per_μm_eV": 4.86, "direct_absorption_at_589_nm_per_μm": 0, "efficiency_of_an_ideal_solar_cell_0.5_μm_thick_by_direct_absorption_percent": 0.0}, "ground_state": {"method": "r²SCAN+rVV10", "program": "dft", "energy_above_hull_meV_per_atom": 21, "magnetic_order": "none"}, "notes_on_the_results": {"notes": ["Every transition is moved up by 0.46 eV, which without the coupling would make the least direct gap 4.75 eV, as in HSE06. The coupling narrows r²SCAN's least direct gap by 0.27 eV, to 4.01 eV, which the shift makes 4.48 eV. It narrows r²SCAN's band gap by 0.37 eV, and the same change turns the 4.73 eV in HSE06 into 4.36 eV.", "Some polarisation reaches 1 per μm at 4.48 eV, and at 4.87 eV all of them do, a spread of 0.40 eV. By axis, it is first reached at 4.62 eV along a, 4.48 eV along b and 4.87 eV along c.", "Up to 11 eV, the mean ε₂, smoothed by 0.1 eV, has peaks of 3.8 at 5.4 eV, 6.0 at 7.6 eV and 3.0 at 9.8 eV.", "Without the coupling, by the same functional and shift, absorption would reach 1 per μm at 4.78 eV, which is 0.05 eV above its band gap of 4.73 eV; the spread between polarisations would be 0.68 eV; the index at 589 nm would be 1.97; the Abbe number would be 26.0; a film's efficiency would be 0.0%."]}, "run_times": {"this_property": ["r²SCAN single point, 2 runs (10 atoms): 7 s (48 k-points) and 34 s (162 k-points) on 4 vCPUs.", "r²SCAN single point with band energies, 3 runs (10 atoms, 48 k-points): from 9 s (bands at 11 k-points) to 23 s (bands at 52 k-points) on 4 vCPUs, summing to 43 s.", "HSE06 single point with band energies (10 atoms, 24 k-points, bands at 5 k-points): 17 s on 16 vCPUs (Intel Xeon).", "r²SCAN+SOC single point with band energies (10 atoms, 48 k-points, with a search for the band edges over many further k-points): 9 s on 16 vCPUs (AMD EPYC).", "r²SCAN+SOC single point with independent-particle optics (10 atoms, 96 k-points, 2,592-point k-mesh for the optics, 212 bands): 5.7 min on 16 vCPUs (AMD EPYC).", "r²SCAN single point with independent-particle optics (10 atoms, 96 k-points, 2,592-point k-mesh for the optics, 106 bands): 50 s on 16 vCPUs (Intel Xeon).", "r²SCAN single point with independent-particle optics (10 atoms, 80 k-points, 40-point k-mesh for the optics, 106 bands, k·p interpolation between the k-points): 58 s on 4 vCPUs (AMD EPYC).", "Together these used 2.0 vCPU-hours."]}}